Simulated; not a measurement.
{"formula": "InRuO4", "space_group": "P2/c", "property": "magnetic ground state among collinear orders", "method": {"name": "r²SCAN", "program": "dft", "known_error": "On insulators without a U in our tests, it told rightly whether a magnet has a net moment or is an antiferromagnet in 124 of 135, missed measured ordered moments by 0.4 μB on average, and gave an order to 9 of 22 that really have none. Its competing phases and elements may have used one too. Put on one zero, their energies agreed within 0.13 meV per atom in nine of ten, but about one magnetic run in fifty ended in another state."}, "notes": ["The moments are spins alone, and a site's is that within a sphere whose radius is about 0.4 of its atom's shortest bond. That holds only a third to three quarters of a 4d or 5d ion's spin.", "A label such as O1 counts that element's sites, in the structure's order."], "caution": "Some of these results are doubtful; see the notes after them.", "structure": {"cell": {"a": 4.688, "b": 5.74, "c": 5.197, "beta": 92.83}, "sites": [["In", "2e", 0, 0.1725, 0.25], ["Ru", "2f", 0.5, 0.6535, 0.25], ["O", "4g", 0.2465, 0.1241, 0.6017], ["O", "4g", 0.2838, 0.3986, 0.0581]], "relaxed_in": "r²SCAN", "starting_structure": "a calculated one from the Open Quantum Materials Database"}, "values": {"magnetic_order": "antiferromagnetic", "kind_of_order_is_decided_in_this_method": true, "net_moment_μB_per_formula_unit": 0.0, "site_moments_μB": {"Ru": [1.4, -1.4], "O1": [0.2, -0.2], "O2": [0.06, -0.06]}, "list_of_orders": [{"order": "the ground state's order (spins opposed in all of the Ru–Ru pairs at 3.12 Å, none at 4.72 Å, all at 4.76 Å and all at 5.55 Å)", "energy_meV_per_magnetic_atom": -71}, {"order": "spins opposed in half of the Ru–Ru pairs at 3.12 Å, all at 4.72 Å, half at 4.76 Å and half at 5.55 Å", "energy_meV_per_magnetic_atom": -68}, {"order": "spins opposed in half of the Ru–Ru pairs at 3.12 Å, half at 4.72 Å, half at 4.76 Å and none at 5.55 Å", "energy_meV_per_magnetic_atom": -66}, {"order": "spins opposed in half of the Ru–Ru pairs at 3.12 Å, half at 4.72 Å, half at 4.76 Å and all at 5.55 Å", "energy_meV_per_magnetic_atom": -65}, {"order": "parallel spins", "energy_meV_per_magnetic_atom": 0}]}, "ground_state": {"method": "r²SCAN", "program": "dft", "energy_above_hull_meV_per_atom": 0}, "notes_on_the_results": {"notes": ["By their coarse meshes of k-points, the list's energies can be several meV off.", "Spins are opposed in all of the Ru–Ru pairs at 3.14 Å. The spins form alternating (001) layers, 2.6 Å apart.", "This is the lowest state found from 15 collinear starts. The list's distances and energies, per Ru, are from rougher runs with fewer k-points, on the structure relaxed from parallel spins. With the two compared states relaxed and with the full k-points, this state lies 82 meV per Ru below parallel spins. The list leaves out further states, from −65 up.", "Without a U, the gap in r²SCAN of a compound with moments on an open d shell can be several times too narrow.", "The ground state leaves out spin–orbit coupling, which is strong on Ru, and can change or remove the moments, and with them the order and any gap."]}}